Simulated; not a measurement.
{"formula": "YO(NO3)", "space_group": "Pcca", "property": "refractive index and optical absorption", "method": {"name": "r²SCAN+rVV10 by independent particles, moved to HSE06's gap, without excitons, local fields, phonons or spin–orbit coupling", "program": "dft", "known_error": "In our tests on 54 crystals with direct gaps over 1.2 eV, it missed the refractive index measured below the gap by 3% on average, while Abbe numbers were about a quarter too high, and absorption near the edge was often only half the measured."}, "notes": ["Local fields would lower the index and the absorption most for light polarised perpendicular to its layers. In our tests on four layered semiconductors, that index less the one within the layers was 0.2 to 0.6 too high, so a large birefringence may be half the real one, and a small one many times too small or of the wrong sign.", "The nitrate ion also absorbs light near 4.1 eV, by an excitation within the ion, which a band gap leaves out (in water at 303 nm: Holliman et al., 2017, Sci. Rep. 7, 11105).", "Coordinates of k are in the reciprocal axes of the conventional cell.", "The remaining notes are on the crystal's structure and ground state.", "The gap in r²SCAN+rVV10 is typically 20 to 30% too narrow, by our tests."], "caution": "The crystal's structure or ground state is in some doubt; see the notes after the results.", "values": {"refractive_index_at_long_wavelengths": 1.84, "electronic_permittivity": 3.38, "refractive_index_at_589_nm": 1.87, "refractive_index_at_589_nm_by_polarisation": {"along a": 1.82, "along b": 1.97, "along c": 1.82}, "birefringence_at_long_wavelengths": 0.143, "birefringence_at_589_nm": 0.158, "abbe_number": 38, "onset_of_direct_absorption_at_1_per_μm_eV": 4.59, "onset_above_band_gap_eV": 0.05, "onset_of_direct_absorption_at_10_per_μm_eV": 4.99, "direct_absorption_at_589_nm_per_μm": 0, "efficiency_of_an_ideal_solar_cell_0.5_μm_thick_by_direct_absorption_percent": 0.0}, "structure": {"cell": {"a": 5.449, "b": 9.185, "c": 5.45}, "sites": [["Y", "4c", 0, 0.1228, 0.25], ["N", "4c", 0, 0.6434, 0.25], ["O", "4c", 0, 0.5136, 0.25], ["O", "4d", 0.25, 0, 0.0105], ["O", "8f", 0.1404, 0.2823, 0.8926]], "relaxed_in": "r²SCAN+rVV10", "starting_structure": "a calculated one from the Materials Project"}, "ground_state": {"method": "r²SCAN+rVV10", "program": "dft", "energy_above_hull_meV_per_atom": 0, "magnetic_order": "none"}, "notes_on_the_results": {"notes": ["Every transition is moved up by 1.24 eV, which makes the least direct gap 4.58 eV, as in HSE06. The band gap in HSE06 is 4.53 eV, and without phonons nothing is absorbed between the two.", "The transition across r²SCAN+rVV10's least direct gap, at a point near k = (0.32, 0, 0), is forbidden or nearly so: its Kane energy 2|p|²/m is under 0.01 eV. The first transition at that point whose mean Kane energy is 1 eV or more lies 1.95 eV higher.", "The polarisations' onsets lie close together: their spread, from where one reaches 1 per μm to where all do, is 0.05 eV.", "Up to 12 eV, the mean ε₂, smoothed by 0.1 eV, has peaks of 0.79 at 5.1 eV, 4.2 at 6.7 eV, 3.3 at 9.5 eV and 4.3 at 10.4 eV.", "The onsets share the error of HSE06's gap. In our tests on crystals other than halides to which it gave 4 to 6 eV, HSE06 missed 14 measured band gaps by 0.4 eV on average, nearly always too narrow, and 28 edges of absorption by as much, either way.", "The remaining notes are on the crystal's structure and ground state.", "Only estimates put some other structures of this formula higher, so one may still be lower. They rest partly on a stored DFT result in the DFT code's r²SCAN, shifted by a fit to the scale of the DFT code's r²SCAN+rVV10, and partly on a structure that a learned potential relaxed, and DFT didn't."]}, "run_times": {"this_property": ["HSE06 single point with band energies (24 atoms, 18 k-points, bands at 9 k-points): 16 s on 16 vCPUs (AMD EPYC).", "r²SCAN+rVV10 single point with independent-particle optics (24 atoms, 75 k-points, 164 bands, k·p interpolation between the k-points): 51 s on 4 vCPUs (AMD EPYC).", "r²SCAN+rVV10 single point with independent-particle optics (24 atoms, 75 k-points, 1 k-point for the optics, 56 empty bands): 31 s on 4 vCPUs (AMD EPYC).", "Together these used 9.7 vCPU-minutes."]}}